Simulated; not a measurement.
{"formula": "La2Ag2Au3", "space_group": "Cmcm", "property": "relaxed structure and formation energy", "method": {"name": "r²SCAN", "program": "our DFT code", "known_error": "On alloys and other crystals with few anions or none in our tests, it missed measured formation enthalpies by 0.05 eV per atom and volumes by 1.5% on average. Its competing phases and elements may have used any of our builds. Put on one zero, their energies agreed within 0.13 meV per atom in nine of ten, but about one magnetic run in fifty ended in another state."}, "notes": ["A learned potential took the relaxation's first steps, and DFT finished it. No distortion of lower symmetry was looked for, except any that an order of spins or orbitals brings, so the crystal may be unstable against one.", "The values with spin–orbit coupling rest on a further run, with no atom moved. All the others leave it out. In our tests on six compounds, our DFT code and VASP differed by 0.01 eV per atom on average in the coupling's effect on the formation energy.", "The hull is built from a list of measured and predicted phases of these elements, in the same method. Most of those were relaxed by a learned potential and then loosely by DFT, which in a few left the potential's cell as it was.", "In our tests the cohesive energies of 22 transition metals missed by 0.4 eV per atom on average, and a compound carries its elements' errors in proportion.", "The states at the Fermi level are averaged over about 0.1 eV.", "A label such as La1 counts that element's sites, in the structure's order.", "The formation energy is relative to double hcp La, fcc Ag and fcc Au.", "Our list of phases has no other structure of this formula, so none was compared."], "structure": {"cell": {"a": 4.175, "b": 19.851, "c": 8.043}, "sites": [["La", "4c", 0, 0.063, 0.25], ["La", "4c", 0, 0.845, 0.25], ["Ag", "8f", 0, 0.3088, 0.5491], ["Au", "4c", 0, 0.2276, 0.25], ["Au", "8f", 0, 0.4392, 0.0736]], "relaxed_in": "r²SCAN", "before_relaxation": {"source": "a calculated one from the Alexandria database", "space_group": "Cmcm", "cell": {"a": 4.206, "b": 19.935, "c": 8.107}, "sites": [["La", "4c", 0, 0.0626, 0.25], ["La", "4c", 0, 0.8445, 0.25], ["Ag", "8f", 0, 0.3084, 0.5476], ["Au", "4c", 0, 0.2269, 0.25], ["Au", "8f", 0, 0.4392, 0.0741]]}}, "values": {"formation_energy_eV_per_atom": -0.624, "energy_above_hull_meV_per_atom": 28, "cohesive_energy_eV_per_atom": 4.03, "band_gap_eV": 0.0, "states_at_fermi_level_per_eV_per_atom": 0.54, "unenhanced_sommerfeld_coefficient_mJ_per_K2_per_mol_of_atoms": 1.28, "density_g_per_cm3": 10.81, "volume_Å3_per_atom": 23.81, "magnetic_order": "none", "formation_energy_with_spin_orbit_eV_per_atom": -0.636, "band_gap_with_spin_orbit_eV": 0.0, "states_at_fermi_level_with_spin_orbit_per_eV_per_atom": 0.53, "dimensions_of_bonding": 3, "is_polar": false, "nearest_neighbours_Å": {"Au–Au": 2.69, "Ag–Au": 2.74, "La–Au": 3.13}, "neighbours": {"La1": "9 Au (1 at 3.27, 4 at 3.34 and 4 at 3.52 Å) and 4 Ag at 3.67 Å", "La2": "6 Au (2 at 3.13 and 4 at 3.14 Å) and 6 Ag (4 at 3.27 and 2 at 3.45 Å)", "Ag": "4 Au (2 at 2.74, 1 at 2.77 and 1 at 2.90 Å), 3 Ag at 3.23 Å and 5 La (2 at 3.27, 1 at 3.45 and 2 at 3.67 Å)", "Au1": "6 Ag (4 at 2.74 and 2 at 2.90 Å) and 3 La (2 at 3.13 and 1 at 3.27 Å)", "Au2": "2 Au at 2.69 and 2.84 Å, 1 Ag at 2.77 Å and 6 La (2 at 3.14, 2 at 3.34 and 2 at 3.52 Å)"}, "lowest_mixture_of_other_formulas": [{"formula": "La3AgAu5", "space_group": "Cmcm", "share_of_atoms": 0.771, "formation_energy_eV_per_atom": -0.803, "structure_is_by_analogy": true}, {"formula": "La14Ag51", "space_group": "P-6", "share_of_atoms": 0.133, "formation_energy_eV_per_atom": -0.253, "structure_is_from": "the Materials Project"}, {"formula": "Ag", "share_of_atoms": 0.096}], "energy_above_that_mixture_meV_per_atom": 28}, "notes_on_the_results": {"notes": ["No lower state came from starting with parallel or opposed spins."]}, "run_times": {"relaxation_and_ground_state": ["The learned potential PET-MAD, first guess at the structure, which DFT may not use (14 atoms): 9 s on 4 vCPUs (Intel Xeon).", "Our DFT code, r²SCAN single point, 3 runs (14 atoms): from 23 s (144 k-points, light settings) to 30 s (36 k-points, spin-polarised) on 4 vCPUs (Intel Xeon), summing to 78 s.", "Our DFT code, r²SCAN single point, 9 runs: from 8 s (14 atoms, 135 k-points, spin-polarised, light settings) to 72 s (28 atoms, 72 k-points, spin-polarised, light settings) on 16 vCPUs, summing to 3.6 min.", "Our DFT code, r²SCAN relaxation (14 atoms, 120 k-points, 5 steps): 19 s on 16 vCPUs (AMD EPYC).", "Our DFT code, r²SCAN single point with band energies (14 atoms, 160 k-points, bands at 133 k-points): 26 s on 16 vCPUs (Intel Xeon).", "Our DFT code, r²SCAN single point with density of states (14 atoms, 80 k-points, 640-point k-mesh for the density of states): 18 s on 16 vCPUs (Intel Xeon).", "Our DFT code, r²SCAN+SOC single point with density of states (14 atoms, 80 k-points, 640-point k-mesh for the density of states): 2.3 min on 16 vCPUs (Intel Xeon).", "Together these used 1.9 vCPU-hours."]}}